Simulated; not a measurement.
{"formula": "Sn", "space_group": "Fm-3m", "property": "Bader charges", "method": {"name": "r²SCAN, with Bader's analysis of the density", "program": "our DFT code", "known_error": "In our tests on over 100 crystals, our DFT code's and VASP's mean charges of an element differed by 0.01 e in the median, and by about 0.3 e at most, in perchlorates, where our DFT code's match a calculation with all the electrons."}, "notes": ["A Bader charge is not an oxidation state: in a salt it's usually smaller, and in an alloy it also counts how the atoms share the space.", "Our own script averages the atoms' charges, and gives any maximum of the density on a bond between two like atoms of a non-metal or metalloid to those atoms.", "Electrons between the atoms, as in an electride, count as an atom's unless the density has a maximum there.", "The values leave out spin–orbit coupling.", "The remaining notes are on the crystal's structure and ground state.", "r²SCAN puts grey tin, the reference for Sn, about 0.1 eV per atom too far below white tin, the metal (against the real difference in Mehl et al., arXiv:2010.07168). So a metal's formation energy can be about 0.1 eV too high for each Sn atom, as our fit to measured intermetallics also finds, with a wide scatter. That changes its energy above the hull only where elemental Sn is a competing phase."], "caution": "The crystal's structure or ground state is in some doubt; see the notes after the results.", "structure": {"cell": {"a": 4.781}, "sites": [["Sn", "4a", 0, 0, 0]], "relaxed_in": "r²SCAN", "starting_structure": "a calculated one from the Materials Project"}, "values": {"mean_charges_e": {"Sn": 0.0}, "mean_basin_volumes_Å3": {"Sn": 27.3}}, "ground_state": {"method": "r²SCAN", "program": "our DFT code", "energy_above_hull_meV_per_atom": 246, "magnetic_order": "none"}, "notes_on_the_results": {"notes": ["The remaining notes are on the crystal's structure and ground state.", "The crystal's relaxation began in space group Immm with 1 atom in the primitive cell, and ended within 0.03 Å of the higher symmetry of space group Fm-3m.", "Started from a learned potential's guess instead, DFT relaxes the crystal into another form, with space group I4/mmm and 27.22 Å³ per atom, which is 16 meV per atom lower.", "Another structure of this formula, a measured one (COD 9008568) in space group Fd-3m, lies 246 meV per atom below the crystal."]}, "run_times": {"this_property": ["Our DFT code, r²SCAN single point with Bader charges (1 atom, 20×20×20 k-mesh): 5 s on 4 vCPUs (AMD EPYC)."]}}